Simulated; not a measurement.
{"series": "Single H atoms in oxygen vacancies in amorphous InGaZnO₄", "what_changes": "the rate at which its melt was cooled, of whose effect the cells' later ageing undoes a part", "about": "These values are gathered from the members' own records, and the series may have further members that aren't given here. A pair of members is compared in the methods that have both. The methods disagree on it if two put it in opposite orders, each by more than any stated margin, and it's otherwise too close to tell if one is within that margin. Signs are counted likewise. A percentage is null where the mean size is within the margin. Agreement between methods doesn't show that they're right.", "quantities": [{"quantity": "the share of sites that aren't at charge +1 with the Fermi level at the conduction edge, before any hop, in %", "methods_and_checks": ["Plane-wave PAW DFT, in periodic amorphous cells of about 72 metal atoms that a learned potential quenched and r²SCAN relaxed. r²SCAN found the structures, and the hybrids are single points there. DD-PBE0 has 1/ε∞ of exact exchange, and HISS is a double range-separated hybrid. \"HSE06, relaxed\" is no single point, but has each structure converged again in HSE06. At each charge DFT relaxed starting structures about the site, and for a full shell that stayed there a learned potential proposed more. The lowest form at the site was taken, which needn't be the lowest in the cell. Where hops were searched, it then settled, step by step, into any lower minimum that it reaches with its electrons kept, either over less than 0.2 eV or, if that minimum is no hop away, by a way no higher than its lowest hop. Values are for the settled form unless they say otherwise. Only forms with the H on metal were searched, and a hydroxyl beside trapped electrons may lie lower. Further electrons count as the defect's if a metal within 4.2 Å of the H has a good share of them, so their trap may be a new bond beside it. Some starts at −1 moved metals or an O by 1 to 3 Å to make room for one, and how fast such a form arises is unknown. The learned potential followed up only the first round of those starts, and only where that gave a new or lower form. A formation energy has the Fermi level at the conduction edge, counts O from ½O₂ and H from ½H₂ at rest, and has Kumagai and Oba's correction for a charge's images. A level (q/q′) is the Fermi level at which those charges tie. Levels are counted from the same method's conduction edge in the perfect cell, with its atoms at rest, so a negative one is in the gap and a positive one in the band. A site that traps nothing in r²SCAN counts as a donor in the hybrids too, in which no search was made. From each method's conduction edge, 29 levels lay on average 0.57 eV higher in r²SCAN than in the RPA with G₀W₀'s edge, and 0.40 higher in HSE06 (19 and 14% of G₀W₀'s gap). DD-PBE0's and HISS's differed from the RPA's by 2 and 5% of it (root mean squares), though their gaps are 17% wider. In a larger sample r²SCAN's offset from the RPA was about 60% greater in Ga₂O₃ than in In-rich films, and HSE06's 35% (from seven and eight levels), so both probably understate a fall in levels with Ga. Shallow forms may ionise in a larger cell, and are commonest in films with little Ga. We found no measured thermodynamic level or formation energy of this defect in an amorphous film, so those and their trends with composition are unchecked. In crystalline ZnO, r²SCAN makes H on an O site a shallow donor, as is observed. Five of hydrogen's harmonic wavenumbers in crystalline ZnO and In₂O₃ were 5.3% from measured ones in r²SCAN (root mean square, with the stretches' anharmonicity taken out), which just misses our bar of 5%. This defect's two were 8% low and 5% high. HSE06's gap of amorphous InGaZnO₄ is 21% under measured ones, and DD-PBE0's and HISS's are 8 to 9% over."], "members": [{"member": "cooled at 3 K/ps", "note": "Of 24 sites.", "r²SCAN": 0.0, "HSE06": 0.0, "DD-PBE0": 12.0, "HISS": 8.0}, {"member": "cooled at 10 K/ps", "note": "Of 48 sites.", "r²SCAN": 0.0, "HSE06": 0.0, "DD-PBE0": 8.0, "HISS": 6.0}, {"member": "cooled at 270 K/ps", "note": "Of 24 sites.", "r²SCAN": 0.0, "HSE06": 8.0, "DD-PBE0": 38.0, "HISS": 25.0}], "agreement": {"margin": 14.0, "all methods": {"on_each_member's_sign": {"agree": 0, "disagree": 0, "too_close_to_tell": 3}, "on_each_pair's_order": {"agree": 0, "disagree": 0, "too_close_to_tell": 3}}, "HSE06 against r²SCAN": {"on_each_member's_sign": {"agree": 0, "disagree": 0, "too_close_to_tell": 3}, "on_each_pair's_order": {"agree": 0, "disagree": 0, "too_close_to_tell": 3}, "mean_difference": 2.67, "mean_absolute_difference_as_percent_of_the_mean_size": null, "mean_absolute_difference_in_changes_between_members_as_percent_of_their_mean_size": null}, "DD-PBE0 against r²SCAN": {"on_each_member's_sign": {"agree": 0, "disagree": 0, "too_close_to_tell": 3}, "on_each_pair's_order": {"agree": 0, "disagree": 0, "too_close_to_tell": 3}, "mean_difference": 19.3, "mean_absolute_difference_as_percent_of_the_mean_size": null, "mean_absolute_difference_in_changes_between_members_as_percent_of_their_mean_size": null}, "HISS against r²SCAN": {"on_each_member's_sign": {"agree": 0, "disagree": 0, "too_close_to_tell": 3}, "on_each_pair's_order": {"agree": 0, "disagree": 0, "too_close_to_tell": 3}, "mean_difference": 13.0, "mean_absolute_difference_as_percent_of_the_mean_size": null, "mean_absolute_difference_in_changes_between_members_as_percent_of_their_mean_size": null}}}, {"quantity": "the mean over sites of the level (+1/−1) from the conduction edge, in eV", "methods_and_checks": ["Plane-wave PAW DFT, in periodic amorphous cells of about 72 metal atoms that a learned potential quenched and r²SCAN relaxed. r²SCAN found the structures, and the hybrids are single points there. DD-PBE0 has 1/ε∞ of exact exchange, and HISS is a double range-separated hybrid. \"HSE06, relaxed\" is no single point, but has each structure converged again in HSE06. At each charge DFT relaxed starting structures about the site, and for a full shell that stayed there a learned potential proposed more. The lowest form at the site was taken, which needn't be the lowest in the cell. Where hops were searched, it then settled, step by step, into any lower minimum that it reaches with its electrons kept, either over less than 0.2 eV or, if that minimum is no hop away, by a way no higher than its lowest hop. Values are for the settled form unless they say otherwise. Only forms with the H on metal were searched, and a hydroxyl beside trapped electrons may lie lower. Further electrons count as the defect's if a metal within 4.2 Å of the H has a good share of them, so their trap may be a new bond beside it. Some starts at −1 moved metals or an O by 1 to 3 Å to make room for one, and how fast such a form arises is unknown. The learned potential followed up only the first round of those starts, and only where that gave a new or lower form. A formation energy has the Fermi level at the conduction edge, counts O from ½O₂ and H from ½H₂ at rest, and has Kumagai and Oba's correction for a charge's images. A level (q/q′) is the Fermi level at which those charges tie. Levels are counted from the same method's conduction edge in the perfect cell, with its atoms at rest, so a negative one is in the gap and a positive one in the band. A site that has no such form, as one that traps nothing, has no value. Two sites of a cell that give the same values, as where they lead to one form, count once. The methods share their sites, so they can agree on a difference that is only the sites' scatter, and the margin is only about one standard error of a difference. From each method's conduction edge, 29 levels lay on average 0.57 eV higher in r²SCAN than in the RPA with G₀W₀'s edge, and 0.40 higher in HSE06 (19 and 14% of G₀W₀'s gap). DD-PBE0's and HISS's differed from the RPA's by 2 and 5% of it (root mean squares), though their gaps are 17% wider. In a larger sample r²SCAN's offset from the RPA was about 60% greater in Ga₂O₃ than in In-rich films, and HSE06's 35% (from seven and eight levels), so both probably understate a fall in levels with Ga. Shallow forms may ionise in a larger cell, and are commonest in films with little Ga. We found no measured thermodynamic level or formation energy of this defect in an amorphous film, so those and their trends with composition are unchecked. In crystalline ZnO, r²SCAN makes H on an O site a shallow donor, as is observed. Five of hydrogen's harmonic wavenumbers in crystalline ZnO and In₂O₃ were 5.3% from measured ones in r²SCAN (root mean square, with the stretches' anharmonicity taken out), which just misses our bar of 5%. This defect's two were 8% low and 5% high. HSE06's gap of amorphous InGaZnO₄ is 21% under measured ones, and DD-PBE0's and HISS's are 8 to 9% over."], "members": [{"member": "cooled at 3 K/ps", "note": "Over 23 of 24 sites, with a standard error of about 0.06. At 8 of those 23 sites it rests on a form that is shallow in r²SCAN, with a filled level over the conduction edge or within 0.3 eV of it, and half or more of such forms ionised in a larger cell.", "r²SCAN": 0.89, "HSE06": 0.69, "DD-PBE0": 0.3, "HISS": 0.39, "HSE06, relaxed": 0.66}, {"member": "cooled at 10 K/ps", "note": "Over 46 of 48 sites, with a standard error of about 0.04. At 24 of those 46 sites it rests on a form that is shallow in r²SCAN, with a filled level over the conduction edge or within 0.3 eV of it, and half or more of such forms ionised in a larger cell.", "r²SCAN": 0.88, "HSE06": 0.69, "DD-PBE0": 0.3, "HISS": 0.42, "HSE06, relaxed": 0.65}, {"member": "cooled at 270 K/ps", "note": "Over 23 of 24 sites, with a standard error of about 0.06. At 1 of the film's sites the form at charge −1 lies over 1 eV above another trap that its search found, and such sites raise the mean. At 12 of those 23 sites it rests on a form that is shallow in r²SCAN, with a filled level over the conduction edge or within 0.3 eV of it, and half or more of such forms ionised in a larger cell.", "r²SCAN": 0.7, "HSE06": 0.5, "DD-PBE0": 0.1, "HISS": 0.22, "HSE06, relaxed": 0.46}], "agreement": {"margin": 0.09, "all methods": {"on_each_member's_sign": {"agree": 3, "disagree": 0}, "on_each_pair's_order": {"agree": 2, "disagree": 0, "too_close_to_tell": 1}}, "HSE06 against r²SCAN": {"on_each_member's_sign": {"agree": 3, "disagree": 0}, "on_each_pair's_order": {"agree": 2, "disagree": 0, "too_close_to_tell": 1}, "mean_difference": -0.197, "mean_absolute_difference_as_percent_of_the_mean_size": 23.9, "mean_absolute_difference_in_changes_between_members_as_percent_of_their_mean_size": 5.3}, "DD-PBE0 against r²SCAN": {"on_each_member's_sign": {"agree": 3, "disagree": 0}, "on_each_pair's_order": {"agree": 2, "disagree": 0, "too_close_to_tell": 1}, "mean_difference": -0.59, "mean_absolute_difference_as_percent_of_the_mean_size": 71.7, "mean_absolute_difference_in_changes_between_members_as_percent_of_their_mean_size": 10.5}, "HISS against r²SCAN": {"on_each_member's_sign": {"agree": 3, "disagree": 0}, "on_each_pair's_order": {"agree": 2, "disagree": 0, "too_close_to_tell": 1}, "mean_difference": -0.48, "mean_absolute_difference_as_percent_of_the_mean_size": 58.3, "mean_absolute_difference_in_changes_between_members_as_percent_of_their_mean_size": 21.1}, "HSE06, relaxed against r²SCAN": {"on_each_member's_sign": {"agree": 3, "disagree": 0}, "on_each_pair's_order": {"agree": 2, "disagree": 0, "too_close_to_tell": 1}, "mean_difference": -0.233, "mean_absolute_difference_as_percent_of_the_mean_size": 28.3, "mean_absolute_difference_in_changes_between_members_as_percent_of_their_mean_size": 5.3}}}, {"quantity": "the mean over sites of the level (+1/−1) from the conduction edge once each charge has made the most downhill of its lowest few hops, if any, in eV", "methods_and_checks": ["Plane-wave PAW DFT, in periodic amorphous cells of about 72 metal atoms that a learned potential quenched and r²SCAN relaxed. r²SCAN found the structures, and the hybrids are single points there. DD-PBE0 has 1/ε∞ of exact exchange, and HISS is a double range-separated hybrid. \"HSE06, relaxed\" is no single point, but has each structure converged again in HSE06. At each charge DFT relaxed starting structures about the site, and for a full shell that stayed there a learned potential proposed more. The lowest form at the site was taken, which needn't be the lowest in the cell. Where hops were searched, it then settled, step by step, into any lower minimum that it reaches with its electrons kept, either over less than 0.2 eV or, if that minimum is no hop away, by a way no higher than its lowest hop. Values are for the settled form unless they say otherwise. Only forms with the H on metal were searched, and a hydroxyl beside trapped electrons may lie lower. Further electrons count as the defect's if a metal within 4.2 Å of the H has a good share of them, so their trap may be a new bond beside it. Some starts at −1 moved metals or an O by 1 to 3 Å to make room for one, and how fast such a form arises is unknown. The learned potential followed up only the first round of those starts, and only where that gave a new or lower form. A formation energy has the Fermi level at the conduction edge, counts O from ½O₂ and H from ½H₂ at rest, and has Kumagai and Oba's correction for a charge's images. A level (q/q′) is the Fermi level at which those charges tie. Levels are counted from the same method's conduction edge in the perfect cell, with its atoms at rest, so a negative one is in the gap and a positive one in the band. A site that has no such form, as one that traps nothing, has no value. Two sites of a cell that give the same values, as where they lead to one form, count once. The methods share their sites, so they can agree on a difference that is only the sites' scatter, and the margin is only about one standard error of a difference. From each method's conduction edge, 29 levels lay on average 0.57 eV higher in r²SCAN than in the RPA with G₀W₀'s edge, and 0.40 higher in HSE06 (19 and 14% of G₀W₀'s gap). DD-PBE0's and HISS's differed from the RPA's by 2 and 5% of it (root mean squares), though their gaps are 17% wider. In a larger sample r²SCAN's offset from the RPA was about 60% greater in Ga₂O₃ than in In-rich films, and HSE06's 35% (from seven and eight levels), so both probably understate a fall in levels with Ga. Shallow forms may ionise in a larger cell, and are commonest in films with little Ga. We found no measured thermodynamic level or formation energy of this defect in an amorphous film, so those and their trends with composition are unchecked. In crystalline ZnO, r²SCAN makes H on an O site a shallow donor, as is observed. Five of hydrogen's harmonic wavenumbers in crystalline ZnO and In₂O₃ were 5.3% from measured ones in r²SCAN (root mean square, with the stretches' anharmonicity taken out), which just misses our bar of 5%. This defect's two were 8% low and 5% high. HSE06's gap of amorphous InGaZnO₄ is 21% under measured ones, and DD-PBE0's and HISS's are 8 to 9% over."], "members": [{"member": "cooled at 3 K/ps", "note": "Over 23 of 24 sites, with a standard error of about 0.05. At 8 of those 23 sites it rests on a form that is shallow in r²SCAN, with a filled level over the conduction edge or within 0.3 eV of it, and half or more of such forms ionised in a larger cell.", "r²SCAN": 0.97, "HSE06": 0.8, "DD-PBE0": 0.41, "HISS": 0.48, "HSE06, relaxed": 0.77}, {"member": "cooled at 10 K/ps", "note": "Over 45 of 48 sites, with a standard error of about 0.04. At 23 of those 45 sites it rests on a form that is shallow in r²SCAN, with a filled level over the conduction edge or within 0.3 eV of it, and half or more of such forms ionised in a larger cell.", "r²SCAN": 0.95, "HSE06": 0.76, "DD-PBE0": 0.37, "HISS": 0.47, "HSE06, relaxed": 0.73}, {"member": "cooled at 270 K/ps", "note": "Over 22 of 24 sites, with a standard error of about 0.05. At 1 of the film's sites the form at charge −1 lies over 1 eV above another trap that its search found, and such sites raise the mean. At 11 of those 22 sites it rests on a form that is shallow in r²SCAN, with a filled level over the conduction edge or within 0.3 eV of it, and half or more of such forms ionised in a larger cell.", "r²SCAN": 0.8, "HSE06": 0.62, "DD-PBE0": 0.23, "HISS": 0.33, "HSE06, relaxed": 0.58}], "agreement": {"margin": 0.07, "all methods": {"on_each_member's_sign": {"agree": 3, "disagree": 0}, "on_each_pair's_order": {"agree": 2, "disagree": 0, "too_close_to_tell": 1}}, "HSE06 against r²SCAN": {"on_each_member's_sign": {"agree": 3, "disagree": 0}, "on_each_pair's_order": {"agree": 2, "disagree": 0, "too_close_to_tell": 1}, "mean_difference": -0.18, "mean_absolute_difference_as_percent_of_the_mean_size": 19.9, "mean_absolute_difference_in_changes_between_members_as_percent_of_their_mean_size": 11.8}, "DD-PBE0 against r²SCAN": {"on_each_member's_sign": {"agree": 3, "disagree": 0}, "on_each_pair's_order": {"agree": 2, "disagree": 0, "too_close_to_tell": 1}, "mean_difference": -0.57, "mean_absolute_difference_as_percent_of_the_mean_size": 62.9, "mean_absolute_difference_in_changes_between_members_as_percent_of_their_mean_size": 11.8}, "HISS against r²SCAN": {"on_each_member's_sign": {"agree": 3, "disagree": 0}, "on_each_pair's_order": {"agree": 2, "disagree": 0, "too_close_to_tell": 1}, "mean_difference": -0.48, "mean_absolute_difference_as_percent_of_the_mean_size": 52.9, "mean_absolute_difference_in_changes_between_members_as_percent_of_their_mean_size": 11.8}, "HSE06, relaxed against r²SCAN": {"on_each_member's_sign": {"agree": 3, "disagree": 0}, "on_each_pair's_order": {"agree": 2, "disagree": 0, "too_close_to_tell": 1}, "mean_difference": -0.213, "mean_absolute_difference_as_percent_of_the_mean_size": 23.5, "mean_absolute_difference_in_changes_between_members_as_percent_of_their_mean_size": 11.8}}}, {"quantity": "the mean over sites of the formation energy at charge +1, in eV", "methods_and_checks": ["Plane-wave PAW DFT, in periodic amorphous cells of about 72 metal atoms that a learned potential quenched and r²SCAN relaxed. r²SCAN found the structures, and the hybrids are single points there. DD-PBE0 has 1/ε∞ of exact exchange, and HISS is a double range-separated hybrid. \"HSE06, relaxed\" is no single point, but has each structure converged again in HSE06. At each charge DFT relaxed starting structures about the site, and for a full shell that stayed there a learned potential proposed more. The lowest form at the site was taken, which needn't be the lowest in the cell. Where hops were searched, it then settled, step by step, into any lower minimum that it reaches with its electrons kept, either over less than 0.2 eV or, if that minimum is no hop away, by a way no higher than its lowest hop. Values are for the settled form unless they say otherwise. Only forms with the H on metal were searched, and a hydroxyl beside trapped electrons may lie lower. Further electrons count as the defect's if a metal within 4.2 Å of the H has a good share of them, so their trap may be a new bond beside it. Some starts at −1 moved metals or an O by 1 to 3 Å to make room for one, and how fast such a form arises is unknown. The learned potential followed up only the first round of those starts, and only where that gave a new or lower form. A formation energy has the Fermi level at the conduction edge, counts O from ½O₂ and H from ½H₂ at rest, and has Kumagai and Oba's correction for a charge's images. A level (q/q′) is the Fermi level at which those charges tie. Levels are counted from the same method's conduction edge in the perfect cell, with its atoms at rest, so a negative one is in the gap and a positive one in the band. A site that has no such form, as one that traps nothing, has no value. Two sites of a cell that give the same values, as where they lead to one form, count once. The methods share their sites, so they can agree on a difference that is only the sites' scatter, and the margin is only about one standard error of a difference. From each method's conduction edge, 29 levels lay on average 0.57 eV higher in r²SCAN than in the RPA with G₀W₀'s edge, and 0.40 higher in HSE06 (19 and 14% of G₀W₀'s gap). DD-PBE0's and HISS's differed from the RPA's by 2 and 5% of it (root mean squares), though their gaps are 17% wider. In a larger sample r²SCAN's offset from the RPA was about 60% greater in Ga₂O₃ than in In-rich films, and HSE06's 35% (from seven and eight levels), so both probably understate a fall in levels with Ga. Shallow forms may ionise in a larger cell, and are commonest in films with little Ga. We found no measured thermodynamic level or formation energy of this defect in an amorphous film, so those and their trends with composition are unchecked. In crystalline ZnO, r²SCAN makes H on an O site a shallow donor, as is observed. Five of hydrogen's harmonic wavenumbers in crystalline ZnO and In₂O₃ were 5.3% from measured ones in r²SCAN (root mean square, with the stretches' anharmonicity taken out), which just misses our bar of 5%. This defect's two were 8% low and 5% high. HSE06's gap of amorphous InGaZnO₄ is 21% under measured ones, and DD-PBE0's and HISS's are 8 to 9% over."], "members": [{"member": "cooled at 3 K/ps", "note": "Over 24 of 24 sites, with a standard error of about 0.09.", "r²SCAN": 3.08, "HSE06": 3.13, "DD-PBE0": 3.55, "HISS": 3.75, "HSE06, relaxed": 3.16}, {"member": "cooled at 10 K/ps", "note": "Over 46 of 48 sites, with a standard error of about 0.05.", "r²SCAN": 3.04, "HSE06": 3.08, "DD-PBE0": 3.51, "HISS": 3.67, "HSE06, relaxed": 3.11}, {"member": "cooled at 270 K/ps", "note": "Over 24 of 24 sites, with a standard error of about 0.09.", "r²SCAN": 3.07, "HSE06": 3.13, "DD-PBE0": 3.57, "HISS": 3.76, "HSE06, relaxed": 3.16}], "agreement": {"margin": 0.12, "all methods": {"on_each_member's_sign": {"agree": 3, "disagree": 0}, "on_each_pair's_order": {"agree": 0, "disagree": 0, "too_close_to_tell": 3}}, "HSE06 against r²SCAN": {"on_each_member's_sign": {"agree": 3, "disagree": 0}, "on_each_pair's_order": {"agree": 0, "disagree": 0, "too_close_to_tell": 3}, "mean_difference": 0.05, "mean_absolute_difference_as_percent_of_the_mean_size": 1.6, "mean_absolute_difference_in_changes_between_members_as_percent_of_their_mean_size": null}, "DD-PBE0 against r²SCAN": {"on_each_member's_sign": {"agree": 3, "disagree": 0}, "on_each_pair's_order": {"agree": 0, "disagree": 0, "too_close_to_tell": 3}, "mean_difference": 0.48, "mean_absolute_difference_as_percent_of_the_mean_size": 15.7, "mean_absolute_difference_in_changes_between_members_as_percent_of_their_mean_size": null}, "HISS against r²SCAN": {"on_each_member's_sign": {"agree": 3, "disagree": 0}, "on_each_pair's_order": {"agree": 0, "disagree": 0, "too_close_to_tell": 3}, "mean_difference": 0.663, "mean_absolute_difference_as_percent_of_the_mean_size": 21.7, "mean_absolute_difference_in_changes_between_members_as_percent_of_their_mean_size": null}, "HSE06, relaxed against r²SCAN": {"on_each_member's_sign": {"agree": 3, "disagree": 0}, "on_each_pair's_order": {"agree": 0, "disagree": 0, "too_close_to_tell": 3}, "mean_difference": 0.08, "mean_absolute_difference_as_percent_of_the_mean_size": 2.6, "mean_absolute_difference_in_changes_between_members_as_percent_of_their_mean_size": null}}}, {"quantity": "the mean over sites of the formation energy at charge −1, in eV", "methods_and_checks": ["Plane-wave PAW DFT, in periodic amorphous cells of about 72 metal atoms that a learned potential quenched and r²SCAN relaxed. r²SCAN found the structures, and the hybrids are single points there. DD-PBE0 has 1/ε∞ of exact exchange, and HISS is a double range-separated hybrid. \"HSE06, relaxed\" is no single point, but has each structure converged again in HSE06. At each charge DFT relaxed starting structures about the site, and for a full shell that stayed there a learned potential proposed more. The lowest form at the site was taken, which needn't be the lowest in the cell. Where hops were searched, it then settled, step by step, into any lower minimum that it reaches with its electrons kept, either over less than 0.2 eV or, if that minimum is no hop away, by a way no higher than its lowest hop. Values are for the settled form unless they say otherwise. Only forms with the H on metal were searched, and a hydroxyl beside trapped electrons may lie lower. Further electrons count as the defect's if a metal within 4.2 Å of the H has a good share of them, so their trap may be a new bond beside it. Some starts at −1 moved metals or an O by 1 to 3 Å to make room for one, and how fast such a form arises is unknown. The learned potential followed up only the first round of those starts, and only where that gave a new or lower form. A formation energy has the Fermi level at the conduction edge, counts O from ½O₂ and H from ½H₂ at rest, and has Kumagai and Oba's correction for a charge's images. A level (q/q′) is the Fermi level at which those charges tie. Levels are counted from the same method's conduction edge in the perfect cell, with its atoms at rest, so a negative one is in the gap and a positive one in the band. A site that has no such form, as one that traps nothing, has no value. Two sites of a cell that give the same values, as where they lead to one form, count once. The methods share their sites, so they can agree on a difference that is only the sites' scatter, and the margin is only about one standard error of a difference. From each method's conduction edge, 29 levels lay on average 0.57 eV higher in r²SCAN than in the RPA with G₀W₀'s edge, and 0.40 higher in HSE06 (19 and 14% of G₀W₀'s gap). DD-PBE0's and HISS's differed from the RPA's by 2 and 5% of it (root mean squares), though their gaps are 17% wider. In a larger sample r²SCAN's offset from the RPA was about 60% greater in Ga₂O₃ than in In-rich films, and HSE06's 35% (from seven and eight levels), so both probably understate a fall in levels with Ga. Shallow forms may ionise in a larger cell, and are commonest in films with little Ga. We found no measured thermodynamic level or formation energy of this defect in an amorphous film, so those and their trends with composition are unchecked. In crystalline ZnO, r²SCAN makes H on an O site a shallow donor, as is observed. Five of hydrogen's harmonic wavenumbers in crystalline ZnO and In₂O₃ were 5.3% from measured ones in r²SCAN (root mean square, with the stretches' anharmonicity taken out), which just misses our bar of 5%. This defect's two were 8% low and 5% high. HSE06's gap of amorphous InGaZnO₄ is 21% under measured ones, and DD-PBE0's and HISS's are 8 to 9% over."], "members": [{"member": "cooled at 3 K/ps", "note": "Over 23 of 24 sites, with a standard error of about 0.10. At 8 of those 23 sites it rests on a form that is shallow in r²SCAN, with a filled level over the conduction edge or within 0.3 eV of it, and half or more of such forms ionised in a larger cell.", "r²SCAN": 4.86, "HSE06": 4.52, "DD-PBE0": 4.17, "HISS": 4.56, "HSE06, relaxed": 4.48}, {"member": "cooled at 10 K/ps", "note": "Over 47 of 48 sites, with a standard error of about 0.07. At 25 of those 47 sites it rests on a form that is shallow in r²SCAN, with a filled level over the conduction edge or within 0.3 eV of it, and half or more of such forms ionised in a larger cell.", "r²SCAN": 4.81, "HSE06": 4.46, "DD-PBE0": 4.11, "HISS": 4.51, "HSE06, relaxed": 4.42}, {"member": "cooled at 270 K/ps", "note": "Over 23 of 24 sites, with a standard error of about 0.10. At 1 of the film's sites the form at charge −1 lies over 1 eV above another trap that its search found, and such sites raise the mean. At 12 of those 23 sites it rests on a form that is shallow in r²SCAN, with a filled level over the conduction edge or within 0.3 eV of it, and half or more of such forms ionised in a larger cell.", "r²SCAN": 4.48, "HSE06": 4.14, "DD-PBE0": 3.79, "HISS": 4.22, "HSE06, relaxed": 4.09}], "agreement": {"margin": 0.14, "all methods": {"on_each_member's_sign": {"agree": 3, "disagree": 0}, "on_each_pair's_order": {"agree": 2, "disagree": 0, "too_close_to_tell": 1}}, "HSE06 against r²SCAN": {"on_each_member's_sign": {"agree": 3, "disagree": 0}, "on_each_pair's_order": {"agree": 2, "disagree": 0, "too_close_to_tell": 1}, "mean_difference": -0.343, "mean_absolute_difference_as_percent_of_the_mean_size": 7.3, "mean_absolute_difference_in_changes_between_members_as_percent_of_their_mean_size": 2.6}, "DD-PBE0 against r²SCAN": {"on_each_member's_sign": {"agree": 3, "disagree": 0}, "on_each_pair's_order": {"agree": 2, "disagree": 0, "too_close_to_tell": 1}, "mean_difference": -0.693, "mean_absolute_difference_as_percent_of_the_mean_size": 14.7, "mean_absolute_difference_in_changes_between_members_as_percent_of_their_mean_size": 2.6}, "HISS against r²SCAN": {"on_each_member's_sign": {"agree": 3, "disagree": 0}, "on_each_pair's_order": {"agree": 2, "disagree": 0, "too_close_to_tell": 1}, "mean_difference": -0.287, "mean_absolute_difference_as_percent_of_the_mean_size": 6.1, "mean_absolute_difference_in_changes_between_members_as_percent_of_their_mean_size": 10.5}, "HSE06, relaxed against r²SCAN": {"on_each_member's_sign": {"agree": 3, "disagree": 0}, "on_each_pair's_order": {"agree": 2, "disagree": 0, "too_close_to_tell": 1}, "mean_difference": -0.387, "mean_absolute_difference_as_percent_of_the_mean_size": 8.2, "mean_absolute_difference_in_changes_between_members_as_percent_of_their_mean_size": 2.6}}}, {"quantity": "the mean over sites of the trapped electrons' Kohn–Sham level, where it's the highest filled one, at charge −1, from the conduction edge, in eV", "methods_and_checks": ["Plane-wave PAW DFT, in periodic amorphous cells of about 72 metal atoms that a learned potential quenched and r²SCAN relaxed. r²SCAN found the structures, and the hybrids are single points there. DD-PBE0 has 1/ε∞ of exact exchange, and HISS is a double range-separated hybrid. \"HSE06, relaxed\" is no single point, but has each structure converged again in HSE06. At each charge DFT relaxed starting structures about the site, and for a full shell that stayed there a learned potential proposed more. The lowest form at the site was taken, which needn't be the lowest in the cell. Where hops were searched, it then settled, step by step, into any lower minimum that it reaches with its electrons kept, either over less than 0.2 eV or, if that minimum is no hop away, by a way no higher than its lowest hop. Values are for the settled form unless they say otherwise. Only forms with the H on metal were searched, and a hydroxyl beside trapped electrons may lie lower. Further electrons count as the defect's if a metal within 4.2 Å of the H has a good share of them, so their trap may be a new bond beside it. Some starts at −1 moved metals or an O by 1 to 3 Å to make room for one, and how fast such a form arises is unknown. The learned potential followed up only the first round of those starts, and only where that gave a new or lower form. A formation energy has the Fermi level at the conduction edge, counts O from ½O₂ and H from ½H₂ at rest, and has Kumagai and Oba's correction for a charge's images. A level (q/q′) is the Fermi level at which those charges tie. Levels are counted from the same method's conduction edge in the perfect cell, with its atoms at rest, so a negative one is in the gap and a positive one in the band. A site that has no such form, as one that traps nothing, has no value. Two sites of a cell that give the same values, as where they lead to one form, count once. The methods share their sites, so they can agree on a difference that is only the sites' scatter, and the margin is only about one standard error of a difference. From each method's conduction edge, 29 levels lay on average 0.57 eV higher in r²SCAN than in the RPA with G₀W₀'s edge, and 0.40 higher in HSE06 (19 and 14% of G₀W₀'s gap). DD-PBE0's and HISS's differed from the RPA's by 2 and 5% of it (root mean squares), though their gaps are 17% wider. In a larger sample r²SCAN's offset from the RPA was about 60% greater in Ga₂O₃ than in In-rich films, and HSE06's 35% (from seven and eight levels), so both probably understate a fall in levels with Ga. Shallow forms may ionise in a larger cell, and are commonest in films with little Ga. We found no measured thermodynamic level or formation energy of this defect in an amorphous film, so those and their trends with composition are unchecked. In crystalline ZnO, r²SCAN makes H on an O site a shallow donor, as is observed. Five of hydrogen's harmonic wavenumbers in crystalline ZnO and In₂O₃ were 5.3% from measured ones in r²SCAN (root mean square, with the stretches' anharmonicity taken out), which just misses our bar of 5%. This defect's two were 8% low and 5% high. HSE06's gap of amorphous InGaZnO₄ is 21% under measured ones, and DD-PBE0's and HISS's are 8 to 9% over."], "members": [{"member": "cooled at 3 K/ps", "note": "Over 23 of 24 sites, with a standard error of about 0.08. It leaves out any site whose level is buried in the valence band in one of these methods, and so may be too shallow. At 8 of those 23 sites it rests on a form that is shallow in r²SCAN, with a filled level over the conduction edge or within 0.3 eV of it, and half or more of such forms ionised in a larger cell.", "r²SCAN": -0.43, "HSE06": -1.07, "DD-PBE0": -1.92, "HISS": -1.63, "HSE06, relaxed": -1.12}, {"member": "cooled at 10 K/ps", "note": "Over 46 of 48 sites, with a standard error of about 0.06. It leaves out any site whose level is buried in the valence band in one of these methods, and so may be too shallow. At 25 of those 46 sites it rests on a form that is shallow in r²SCAN, with a filled level over the conduction edge or within 0.3 eV of it, and half or more of such forms ionised in a larger cell.", "r²SCAN": -0.3, "HSE06": -0.9, "DD-PBE0": -1.74, "HISS": -1.41, "HSE06, relaxed": -0.98}, {"member": "cooled at 270 K/ps", "note": "Over 22 of 24 sites, with a standard error of about 0.09. It leaves out any site whose level is buried in the valence band in one of these methods, and so may be too shallow. At 12 of those 22 sites it rests on a form that is shallow in r²SCAN, with a filled level over the conduction edge or within 0.3 eV of it, and half or more of such forms ionised in a larger cell.", "r²SCAN": -0.29, "HSE06": -0.86, "DD-PBE0": -1.72, "HISS": -1.34, "HSE06, relaxed": -0.98}], "agreement": {"margin": 0.13, "all methods": {"on_each_member's_sign": {"agree": 3, "disagree": 0}, "on_each_pair's_order": {"agree": 1, "disagree": 0, "too_close_to_tell": 2}}, "HSE06 against r²SCAN": {"on_each_member's_sign": {"agree": 3, "disagree": 0}, "on_each_pair's_order": {"agree": 1, "disagree": 0, "too_close_to_tell": 2}, "mean_difference": -0.603, "mean_absolute_difference_as_percent_of_the_mean_size": 177.5, "mean_absolute_difference_in_changes_between_members_as_percent_of_their_mean_size": null}, "DD-PBE0 against r²SCAN": {"on_each_member's_sign": {"agree": 3, "disagree": 0}, "on_each_pair's_order": {"agree": 1, "disagree": 0, "too_close_to_tell": 2}, "mean_difference": -1.45, "mean_absolute_difference_as_percent_of_the_mean_size": 427.5, "mean_absolute_difference_in_changes_between_members_as_percent_of_their_mean_size": null}, "HISS against r²SCAN": {"on_each_member's_sign": {"agree": 3, "disagree": 0}, "on_each_pair's_order": {"agree": 1, "disagree": 0, "too_close_to_tell": 2}, "mean_difference": -1.12, "mean_absolute_difference_as_percent_of_the_mean_size": 329.4, "mean_absolute_difference_in_changes_between_members_as_percent_of_their_mean_size": null}, "HSE06, relaxed against r²SCAN": {"on_each_member's_sign": {"agree": 3, "disagree": 0}, "on_each_pair's_order": {"agree": 1, "disagree": 0, "too_close_to_tell": 2}, "mean_difference": -0.687, "mean_absolute_difference_as_percent_of_the_mean_size": 202.0, "mean_absolute_difference_in_changes_between_members_as_percent_of_their_mean_size": null}}}, {"quantity": "the mean over sites of the energy of filling the same site's vacancy from H₂, from charge 0 to +1, for each H and with electrons at the conduction edge, in eV", "methods_and_checks": ["Plane-wave PAW DFT, in periodic amorphous cells of about 72 metal atoms that a learned potential quenched and r²SCAN relaxed. r²SCAN found the structures, and the hybrids are single points there. DD-PBE0 has 1/ε∞ of exact exchange, and HISS is a double range-separated hybrid. \"HSE06, relaxed\" is no single point, but has each structure converged again in HSE06. At each charge DFT relaxed starting structures about the site, and for a full shell that stayed there a learned potential proposed more. The lowest form at the site was taken, which needn't be the lowest in the cell. Where hops were searched, it then settled, step by step, into any lower minimum that it reaches with its electrons kept, either over less than 0.2 eV or, if that minimum is no hop away, by a way no higher than its lowest hop. Values are for the settled form unless they say otherwise. Only forms with the H on metal were searched, and a hydroxyl beside trapped electrons may lie lower. Further electrons count as the defect's if a metal within 4.2 Å of the H has a good share of them, so their trap may be a new bond beside it. Some starts at −1 moved metals or an O by 1 to 3 Å to make room for one, and how fast such a form arises is unknown. The learned potential followed up only the first round of those starts, and only where that gave a new or lower form. A formation energy has the Fermi level at the conduction edge, counts O from ½O₂ and H from ½H₂ at rest, and has Kumagai and Oba's correction for a charge's images. A level (q/q′) is the Fermi level at which those charges tie. Levels are counted from the same method's conduction edge in the perfect cell, with its atoms at rest, so a negative one is in the gap and a positive one in the band. A site that has no such form, as one that traps nothing, has no value. Two sites of a cell that give the same values, as where they lead to one form, count once. The methods share their sites, so they can agree on a difference that is only the sites' scatter, and the margin is only about one standard error of a difference. From each method's conduction edge, 29 levels lay on average 0.57 eV higher in r²SCAN than in the RPA with G₀W₀'s edge, and 0.40 higher in HSE06 (19 and 14% of G₀W₀'s gap). DD-PBE0's and HISS's differed from the RPA's by 2 and 5% of it (root mean squares), though their gaps are 17% wider. In a larger sample r²SCAN's offset from the RPA was about 60% greater in Ga₂O₃ than in In-rich films, and HSE06's 35% (from seven and eight levels), so both probably understate a fall in levels with Ga. Shallow forms may ionise in a larger cell, and are commonest in films with little Ga. We found no measured thermodynamic level or formation energy of this defect in an amorphous film, so those and their trends with composition are unchecked. In crystalline ZnO, r²SCAN makes H on an O site a shallow donor, as is observed. Five of hydrogen's harmonic wavenumbers in crystalline ZnO and In₂O₃ were 5.3% from measured ones in r²SCAN (root mean square, with the stretches' anharmonicity taken out), which just misses our bar of 5%. This defect's two were 8% low and 5% high. HSE06's gap of amorphous InGaZnO₄ is 21% under measured ones, and DD-PBE0's and HISS's are 8 to 9% over."], "members": [{"member": "cooled at 3 K/ps", "note": "Over 24 of 24 sites, with a standard error of about 0.08.", "r²SCAN": -0.58, "HSE06": -0.35, "DD-PBE0": 0.02, "HISS": -0.16, "HSE06, relaxed": -0.31}, {"member": "cooled at 10 K/ps", "note": "Over 43 of 48 sites, with a standard error of about 0.06.", "r²SCAN": -0.74, "HSE06": -0.52, "DD-PBE0": -0.16, "HISS": -0.39, "HSE06, relaxed": -0.49}, {"member": "cooled at 270 K/ps", "note": "Over 14 of 24 sites, with a standard error of about 0.08.", "r²SCAN": -0.65, "HSE06": -0.39, "DD-PBE0": -0.02, "HISS": -0.22, "HSE06, relaxed": -0.35}], "agreement": {"margin": 0.11, "all methods": {"on_each_member's_sign": {"agree": 1, "disagree": 0, "too_close_to_tell": 2}, "on_each_pair's_order": {"agree": 1, "disagree": 0, "too_close_to_tell": 2}}, "HSE06 against r²SCAN": {"on_each_member's_sign": {"agree": 3, "disagree": 0}, "on_each_pair's_order": {"agree": 1, "disagree": 0, "too_close_to_tell": 2}, "mean_difference": 0.237, "mean_absolute_difference_as_percent_of_the_mean_size": 36.0, "mean_absolute_difference_in_changes_between_members_as_percent_of_their_mean_size": null}, "DD-PBE0 against r²SCAN": {"on_each_member's_sign": {"agree": 1, "disagree": 0, "too_close_to_tell": 2}, "on_each_pair's_order": {"agree": 1, "disagree": 0, "too_close_to_tell": 2}, "mean_difference": 0.603, "mean_absolute_difference_as_percent_of_the_mean_size": 91.9, "mean_absolute_difference_in_changes_between_members_as_percent_of_their_mean_size": null}, "HISS against r²SCAN": {"on_each_member's_sign": {"agree": 3, "disagree": 0}, "on_each_pair's_order": {"agree": 1, "disagree": 0, "too_close_to_tell": 2}, "mean_difference": 0.4, "mean_absolute_difference_as_percent_of_the_mean_size": 60.9, "mean_absolute_difference_in_changes_between_members_as_percent_of_their_mean_size": null}, "HSE06, relaxed against r²SCAN": {"on_each_member's_sign": {"agree": 3, "disagree": 0}, "on_each_pair's_order": {"agree": 1, "disagree": 0, "too_close_to_tell": 2}, "mean_difference": 0.273, "mean_absolute_difference_as_percent_of_the_mean_size": 41.6, "mean_absolute_difference_in_changes_between_members_as_percent_of_their_mean_size": null}}}, {"quantity": "the mean over sites of the energy of filling the same site's vacancy from H₂, from charge +2 to +1, for each H and with electrons at the conduction edge, in eV", "methods_and_checks": ["Plane-wave PAW DFT, in periodic amorphous cells of about 72 metal atoms that a learned potential quenched and r²SCAN relaxed. r²SCAN found the structures, and the hybrids are single points there. DD-PBE0 has 1/ε∞ of exact exchange, and HISS is a double range-separated hybrid. \"HSE06, relaxed\" is no single point, but has each structure converged again in HSE06. At each charge DFT relaxed starting structures about the site, and for a full shell that stayed there a learned potential proposed more. The lowest form at the site was taken, which needn't be the lowest in the cell. Where hops were searched, it then settled, step by step, into any lower minimum that it reaches with its electrons kept, either over less than 0.2 eV or, if that minimum is no hop away, by a way no higher than its lowest hop. Values are for the settled form unless they say otherwise. Only forms with the H on metal were searched, and a hydroxyl beside trapped electrons may lie lower. Further electrons count as the defect's if a metal within 4.2 Å of the H has a good share of them, so their trap may be a new bond beside it. Some starts at −1 moved metals or an O by 1 to 3 Å to make room for one, and how fast such a form arises is unknown. The learned potential followed up only the first round of those starts, and only where that gave a new or lower form. A formation energy has the Fermi level at the conduction edge, counts O from ½O₂ and H from ½H₂ at rest, and has Kumagai and Oba's correction for a charge's images. A level (q/q′) is the Fermi level at which those charges tie. Levels are counted from the same method's conduction edge in the perfect cell, with its atoms at rest, so a negative one is in the gap and a positive one in the band. A site that has no such form, as one that traps nothing, has no value. Two sites of a cell that give the same values, as where they lead to one form, count once. The methods share their sites, so they can agree on a difference that is only the sites' scatter, and the margin is only about one standard error of a difference. From each method's conduction edge, 29 levels lay on average 0.57 eV higher in r²SCAN than in the RPA with G₀W₀'s edge, and 0.40 higher in HSE06 (19 and 14% of G₀W₀'s gap). DD-PBE0's and HISS's differed from the RPA's by 2 and 5% of it (root mean squares), though their gaps are 17% wider. In a larger sample r²SCAN's offset from the RPA was about 60% greater in Ga₂O₃ than in In-rich films, and HSE06's 35% (from seven and eight levels), so both probably understate a fall in levels with Ga. Shallow forms may ionise in a larger cell, and are commonest in films with little Ga. We found no measured thermodynamic level or formation energy of this defect in an amorphous film, so those and their trends with composition are unchecked. In crystalline ZnO, r²SCAN makes H on an O site a shallow donor, as is observed. Five of hydrogen's harmonic wavenumbers in crystalline ZnO and In₂O₃ were 5.3% from measured ones in r²SCAN (root mean square, with the stretches' anharmonicity taken out), which just misses our bar of 5%. This defect's two were 8% low and 5% high. HSE06's gap of amorphous InGaZnO₄ is 21% under measured ones, and DD-PBE0's and HISS's are 8 to 9% over."], "members": [{"member": "cooled at 3 K/ps", "note": "Over 21 of 24 sites, with a standard error of about 0.14.", "r²SCAN": -0.49, "HSE06": -0.68, "DD-PBE0": -1.1, "HISS": -1.15, "HSE06, relaxed": -0.7}, {"member": "cooled at 10 K/ps", "note": "Over 40 of 48 sites, with a standard error of about 0.07.", "r²SCAN": -0.31, "HSE06": -0.48, "DD-PBE0": -0.91, "HISS": -0.95, "HSE06, relaxed": -0.51}, {"member": "cooled at 270 K/ps", "note": "Over 16 of 24 sites, with a standard error of about 0.13.", "r²SCAN": -0.41, "HSE06": -0.6, "DD-PBE0": -1.03, "HISS": -1.03, "HSE06, relaxed": -0.62}], "agreement": {"margin": 0.2, "all methods": {"on_each_member's_sign": {"agree": 3, "disagree": 0}, "on_each_pair's_order": {"agree": 0, "disagree": 0, "too_close_to_tell": 3}}, "HSE06 against r²SCAN": {"on_each_member's_sign": {"agree": 3, "disagree": 0}, "on_each_pair's_order": {"agree": 0, "disagree": 0, "too_close_to_tell": 3}, "mean_difference": -0.183, "mean_absolute_difference_as_percent_of_the_mean_size": 45.5, "mean_absolute_difference_in_changes_between_members_as_percent_of_their_mean_size": null}, "DD-PBE0 against r²SCAN": {"on_each_member's_sign": {"agree": 3, "disagree": 0}, "on_each_pair's_order": {"agree": 0, "disagree": 0, "too_close_to_tell": 3}, "mean_difference": -0.61, "mean_absolute_difference_as_percent_of_the_mean_size": 151.2, "mean_absolute_difference_in_changes_between_members_as_percent_of_their_mean_size": null}, "HISS against r²SCAN": {"on_each_member's_sign": {"agree": 3, "disagree": 0}, "on_each_pair's_order": {"agree": 0, "disagree": 0, "too_close_to_tell": 3}, "mean_difference": -0.64, "mean_absolute_difference_as_percent_of_the_mean_size": 158.7, "mean_absolute_difference_in_changes_between_members_as_percent_of_their_mean_size": null}, "HSE06, relaxed against r²SCAN": {"on_each_member's_sign": {"agree": 3, "disagree": 0}, "on_each_pair's_order": {"agree": 0, "disagree": 0, "too_close_to_tell": 3}, "mean_difference": -0.207, "mean_absolute_difference_as_percent_of_the_mean_size": 51.2, "mean_absolute_difference_in_changes_between_members_as_percent_of_their_mean_size": null}}}, {"quantity": "the mean over sites of the barrier of the lowest hop found at charge +1 (H moves among the metals), in eV", "methods_and_checks": ["Plane-wave PAW DFT, in periodic amorphous cells of about 72 metal atoms that a learned potential quenched and r²SCAN relaxed. r²SCAN found the structures, and the hybrids are single points there. DD-PBE0 has 1/ε∞ of exact exchange, and HISS is a double range-separated hybrid. \"HSE06, relaxed\" is no single point, but has each structure converged again in HSE06. At each charge DFT relaxed starting structures about the site, and for a full shell that stayed there a learned potential proposed more. The lowest form at the site was taken, which needn't be the lowest in the cell. Where hops were searched, it then settled, step by step, into any lower minimum that it reaches with its electrons kept, either over less than 0.2 eV or, if that minimum is no hop away, by a way no higher than its lowest hop. Values are for the settled form unless they say otherwise. Only forms with the H on metal were searched, and a hydroxyl beside trapped electrons may lie lower. Further electrons count as the defect's if a metal within 4.2 Å of the H has a good share of them, so their trap may be a new bond beside it. Some starts at −1 moved metals or an O by 1 to 3 Å to make room for one, and how fast such a form arises is unknown. The learned potential followed up only the first round of those starts, and only where that gave a new or lower form. A hop moves an O or H by over 1.5 Å to another site, or changes what an H is bonded to. It keeps any trapped electrons at every minimum and saddle on its way, and in r²SCAN has a barrier back of at least 0.15 eV. Its barrier is r²SCAN's highest saddle over the start, with no zero-point energy or correction for images. Where it has several, those within 0.1 eV of that one were tested too, and some lower ones, as where its prefactor is large. Its rate adds the waiting time over any of them that lengthens the wait by a quarter or more in some method. An untested one may still be the slowest. A rate is along that one way, and counts no time in any minimum but the start. A hop's end may fall further. A single hop may be undone, so these aren't the activation energies of diffusion. A hop is a site's lowest of its sort in r²SCAN, even where the defect would sooner ionise. A site has no value where none of that sort was converged, and may have none where its search suggests a lower one, so those that have one needn't be typical. Nor has it one in a method in which the hop is shallow, with a filled level at its start or a counted saddle over the conduction edge or within 0.3 eV of it. Two sites of a cell that give the same values, as where they lead to one form, count once. The methods share their sites, so they can agree on a difference that is only the sites' scatter, and the margin is only about one standard error of a difference. Against the RPA at the same structures, 36 barriers of defects with H were on average 12% lower in r²SCAN, and 7 to 8% in HSE06 and DD-PBE0, while HISS's scattered by 12%. For 24 of bare vacancies, the root mean square difference was 5% in HSE06 and DD-PBE0, 10% in r²SCAN and 14% in HISS. Converged again in cells eight times as large, in r²SCAN at the lower cutoff, 61 barriers moved by 0.10 eV (root mean square; 12% of their mean), and most where the defect rearranges the film widely. Nine more had saddles whose filled level lay over r²SCAN's conduction edge or within 0.3 eV of it, and at least four of those ionised. Even with their electrons kept at the defect, the nine fell by 25% on average (17% in HSE06 at those structures), and two by over 75%. We found no measured barrier or rate that is known to be this defect's, so these values are unchecked. Models of films' anneals and transistors' drift that were built on like calculations have missed their tests against measurements."], "members": [{"member": "cooled at 3 K/ps", "note": "Over 16 of 24 sites, with a standard error of about 0.18. In r²SCAN the defect would probably ionise first at 2 of them.", "r²SCAN": 1.67, "HSE06": 1.72, "DD-PBE0": 1.74, "HISS": 1.84, "HSE06, relaxed": 1.73}, {"member": "cooled at 10 K/ps", "note": "Over 31 of 48 sites, with a standard error of about 0.13. In r²SCAN the defect would probably ionise first at 3 of them.", "r²SCAN": 1.77, "HSE06": 1.81, "DD-PBE0": 1.82, "HISS": 1.91, "HSE06, relaxed": 1.8}, {"member": "cooled at 270 K/ps", "note": "Over 22 of 24 sites, with a standard error of about 0.12. In r²SCAN the defect would probably ionise first at 2 of them.", "r²SCAN": 1.41, "HSE06": 1.46, "DD-PBE0": 1.49, "HISS": 1.61, "HSE06, relaxed": 1.46}], "agreement": {"margin": 0.26, "all methods": {"on_each_member's_sign": {"agree": 3, "disagree": 0}, "on_each_pair's_order": {"agree": 1, "disagree": 0, "too_close_to_tell": 2}}, "HSE06 against r²SCAN": {"on_each_member's_sign": {"agree": 3, "disagree": 0}, "on_each_pair's_order": {"agree": 1, "disagree": 0, "too_close_to_tell": 2}, "mean_difference": 0.0467, "mean_absolute_difference_as_percent_of_the_mean_size": 2.9, "mean_absolute_difference_in_changes_between_members_as_percent_of_their_mean_size": null}, "DD-PBE0 against r²SCAN": {"on_each_member's_sign": {"agree": 3, "disagree": 0}, "on_each_pair's_order": {"agree": 1, "disagree": 0, "too_close_to_tell": 2}, "mean_difference": 0.0667, "mean_absolute_difference_as_percent_of_the_mean_size": 4.1, "mean_absolute_difference_in_changes_between_members_as_percent_of_their_mean_size": null}, "HISS against r²SCAN": {"on_each_member's_sign": {"agree": 3, "disagree": 0}, "on_each_pair's_order": {"agree": 1, "disagree": 0, "too_close_to_tell": 2}, "mean_difference": 0.17, "mean_absolute_difference_as_percent_of_the_mean_size": 10.5, "mean_absolute_difference_in_changes_between_members_as_percent_of_their_mean_size": null}, "HSE06, relaxed against r²SCAN": {"on_each_member's_sign": {"agree": 3, "disagree": 0}, "on_each_pair's_order": {"agree": 1, "disagree": 0, "too_close_to_tell": 2}, "mean_difference": 0.0467, "mean_absolute_difference_as_percent_of_the_mean_size": 2.9, "mean_absolute_difference_in_changes_between_members_as_percent_of_their_mean_size": null}}}, {"quantity": "the mean over sites of log10 of the rate per second of the lowest hop found at charge +1 (H moves among the metals), at 400 °C", "methods_and_checks": ["Plane-wave PAW DFT, in periodic amorphous cells of about 72 metal atoms that a learned potential quenched and r²SCAN relaxed. r²SCAN found the structures, and the hybrids are single points there. DD-PBE0 has 1/ε∞ of exact exchange, and HISS is a double range-separated hybrid. \"HSE06, relaxed\" is no single point, but has each structure converged again in HSE06. At each charge DFT relaxed starting structures about the site, and for a full shell that stayed there a learned potential proposed more. The lowest form at the site was taken, which needn't be the lowest in the cell. Where hops were searched, it then settled, step by step, into any lower minimum that it reaches with its electrons kept, either over less than 0.2 eV or, if that minimum is no hop away, by a way no higher than its lowest hop. Values are for the settled form unless they say otherwise. Only forms with the H on metal were searched, and a hydroxyl beside trapped electrons may lie lower. Further electrons count as the defect's if a metal within 4.2 Å of the H has a good share of them, so their trap may be a new bond beside it. Some starts at −1 moved metals or an O by 1 to 3 Å to make room for one, and how fast such a form arises is unknown. The learned potential followed up only the first round of those starts, and only where that gave a new or lower form. A hop moves an O or H by over 1.5 Å to another site, or changes what an H is bonded to. It keeps any trapped electrons at every minimum and saddle on its way, and in r²SCAN has a barrier back of at least 0.15 eV. Its barrier is r²SCAN's highest saddle over the start, with no zero-point energy or correction for images. Where it has several, those within 0.1 eV of that one were tested too, and some lower ones, as where its prefactor is large. Its rate adds the waiting time over any of them that lengthens the wait by a quarter or more in some method. An untested one may still be the slowest. A rate is along that one way, and counts no time in any minimum but the start. A hop's end may fall further. A single hop may be undone, so these aren't the activation energies of diffusion. A hop is a site's lowest of its sort in r²SCAN, even where the defect would sooner ionise. A site has no value where none of that sort was converged, and may have none where its search suggests a lower one, so those that have one needn't be typical. Nor has it one in a method in which the hop is shallow, with a filled level at its start or a counted saddle over the conduction edge or within 0.3 eV of it. Rates are from harmonic transition-state theory with quantum modes and no thermal expansion, times Skodje and Truhlar's tunnelling factor for a parabolic barrier. A prefactor is one saddle's rate divided by exp(−barrier/kT), so it includes the zero-point energy, which the barrier leaves out. Every method's rate has r²SCAN's prefactor, in which any other mode within 15 cm⁻¹ of zero counts as 15. Two sites of a cell that give the same values, as where they lead to one form, count once. The methods share their sites, so they can agree on a difference that is only the sites' scatter, and the margin is only about one standard error of a difference. Against the RPA at the same structures, 36 barriers of defects with H were on average 12% lower in r²SCAN, and 7 to 8% in HSE06 and DD-PBE0, while HISS's scattered by 12%. For 24 of bare vacancies, the root mean square difference was 5% in HSE06 and DD-PBE0, 10% in r²SCAN and 14% in HISS. Converged again in cells eight times as large, in r²SCAN at the lower cutoff, 61 barriers moved by 0.10 eV (root mean square; 12% of their mean), and most where the defect rearranges the film widely. Nine more had saddles whose filled level lay over r²SCAN's conduction edge or within 0.3 eV of it, and at least four of those ionised. Even with their electrons kept at the defect, the nine fell by 25% on average (17% in HSE06 at those structures), and two by over 75%. We found no measured barrier or rate that is known to be this defect's, so these values are unchecked. Models of films' anneals and transistors' drift that were built on like calculations have missed their tests against measurements."], "members": [{"member": "cooled at 3 K/ps", "note": "Over 16 of 24 sites, with a standard error of about 1.29. In r²SCAN the defect would probably ionise first at 2 of them.", "r²SCAN": 1.0, "HSE06": 0.7, "DD-PBE0": 0.5, "HISS": -0.2, "HSE06, relaxed": 0.7}, {"member": "cooled at 10 K/ps", "note": "Over 31 of 48 sites, with a standard error of about 0.94. In r²SCAN the defect would probably ionise first at 3 of them.", "r²SCAN": 0.0, "HSE06": -0.3, "DD-PBE0": -0.4, "HISS": -1.1, "HSE06, relaxed": -0.2}, {"member": "cooled at 270 K/ps", "note": "Over 22 of 24 sites, with a standard error of about 0.93. In r²SCAN the defect would probably ionise first at 2 of them.", "r²SCAN": 3.1, "HSE06": 2.7, "DD-PBE0": 2.5, "HISS": 1.6, "HSE06, relaxed": 2.8}], "agreement": {"margin": 1.83, "all methods": {"on_each_member's_sign": {"agree": 0, "disagree": 0, "too_close_to_tell": 3}, "on_each_pair's_order": {"agree": 1, "disagree": 0, "too_close_to_tell": 2}}, "HSE06 against r²SCAN": {"on_each_member's_sign": {"agree": 1, "disagree": 0, "too_close_to_tell": 2}, "on_each_pair's_order": {"agree": 2, "disagree": 0, "too_close_to_tell": 1}, "mean_difference": -0.333, "mean_absolute_difference_as_percent_of_the_mean_size": null, "mean_absolute_difference_in_changes_between_members_as_percent_of_their_mean_size": 3.2}, "DD-PBE0 against r²SCAN": {"on_each_member's_sign": {"agree": 1, "disagree": 0, "too_close_to_tell": 2}, "on_each_pair's_order": {"agree": 2, "disagree": 0, "too_close_to_tell": 1}, "mean_difference": -0.5, "mean_absolute_difference_as_percent_of_the_mean_size": null, "mean_absolute_difference_in_changes_between_members_as_percent_of_their_mean_size": 6.5}, "HISS against r²SCAN": {"on_each_member's_sign": {"agree": 0, "disagree": 0, "too_close_to_tell": 3}, "on_each_pair's_order": {"agree": 1, "disagree": 0, "too_close_to_tell": 2}, "mean_difference": -1.27, "mean_absolute_difference_as_percent_of_the_mean_size": null, "mean_absolute_difference_in_changes_between_members_as_percent_of_their_mean_size": 12.9}, "HSE06, relaxed against r²SCAN": {"on_each_member's_sign": {"agree": 1, "disagree": 0, "too_close_to_tell": 2}, "on_each_pair's_order": {"agree": 2, "disagree": 0, "too_close_to_tell": 1}, "mean_difference": -0.267, "mean_absolute_difference_as_percent_of_the_mean_size": null, "mean_absolute_difference_in_changes_between_members_as_percent_of_their_mean_size": 3.2}}}, {"quantity": "the mean over sites of the barrier of the lowest hop found at charge +1 (from H on metal to a hydroxyl), in eV", "methods_and_checks": ["Plane-wave PAW DFT, in periodic amorphous cells of about 72 metal atoms that a learned potential quenched and r²SCAN relaxed. r²SCAN found the structures, and the hybrids are single points there. DD-PBE0 has 1/ε∞ of exact exchange, and HISS is a double range-separated hybrid. \"HSE06, relaxed\" is no single point, but has each structure converged again in HSE06. At each charge DFT relaxed starting structures about the site, and for a full shell that stayed there a learned potential proposed more. The lowest form at the site was taken, which needn't be the lowest in the cell. Where hops were searched, it then settled, step by step, into any lower minimum that it reaches with its electrons kept, either over less than 0.2 eV or, if that minimum is no hop away, by a way no higher than its lowest hop. Values are for the settled form unless they say otherwise. Only forms with the H on metal were searched, and a hydroxyl beside trapped electrons may lie lower. Further electrons count as the defect's if a metal within 4.2 Å of the H has a good share of them, so their trap may be a new bond beside it. Some starts at −1 moved metals or an O by 1 to 3 Å to make room for one, and how fast such a form arises is unknown. The learned potential followed up only the first round of those starts, and only where that gave a new or lower form. A hop moves an O or H by over 1.5 Å to another site, or changes what an H is bonded to. It keeps any trapped electrons at every minimum and saddle on its way, and in r²SCAN has a barrier back of at least 0.15 eV. Its barrier is r²SCAN's highest saddle over the start, with no zero-point energy or correction for images. Where it has several, those within 0.1 eV of that one were tested too, and some lower ones, as where its prefactor is large. Its rate adds the waiting time over any of them that lengthens the wait by a quarter or more in some method. An untested one may still be the slowest. A rate is along that one way, and counts no time in any minimum but the start. A hop's end may fall further. A single hop may be undone, so these aren't the activation energies of diffusion. A hop is a site's lowest of its sort in r²SCAN, even where the defect would sooner ionise. A site has no value where none of that sort was converged, and may have none where its search suggests a lower one, so those that have one needn't be typical. Nor has it one in a method in which the hop is shallow, with a filled level at its start or a counted saddle over the conduction edge or within 0.3 eV of it. Two sites of a cell that give the same values, as where they lead to one form, count once. The methods share their sites, so they can agree on a difference that is only the sites' scatter, and the margin is only about one standard error of a difference. Against the RPA at the same structures, 36 barriers of defects with H were on average 12% lower in r²SCAN, and 7 to 8% in HSE06 and DD-PBE0, while HISS's scattered by 12%. For 24 of bare vacancies, the root mean square difference was 5% in HSE06 and DD-PBE0, 10% in r²SCAN and 14% in HISS. Converged again in cells eight times as large, in r²SCAN at the lower cutoff, 61 barriers moved by 0.10 eV (root mean square; 12% of their mean), and most where the defect rearranges the film widely. Nine more had saddles whose filled level lay over r²SCAN's conduction edge or within 0.3 eV of it, and at least four of those ionised. Even with their electrons kept at the defect, the nine fell by 25% on average (17% in HSE06 at those structures), and two by over 75%. We found no measured barrier or rate that is known to be this defect's, so these values are unchecked. Models of films' anneals and transistors' drift that were built on like calculations have missed their tests against measurements."], "members": [{"member": "cooled at 3 K/ps", "note": "Over 24 of 24 sites, with a standard error of about 0.06. In r²SCAN the defect would probably ionise first at 2 of them.", "r²SCAN": 1.29, "HSE06": 1.35, "DD-PBE0": 1.39, "HISS": 1.57, "HSE06, relaxed": 1.35}, {"member": "cooled at 10 K/ps", "note": "Over 42 of 48 sites, with a standard error of about 0.04. In r²SCAN the defect would probably ionise first at 6 of them.", "r²SCAN": 1.26, "HSE06": 1.32, "DD-PBE0": 1.36, "HISS": 1.54, "HSE06, relaxed": 1.32}, {"member": "cooled at 270 K/ps", "note": "Over 20 of 24 sites, with a standard error of about 0.06. In r²SCAN the defect would probably ionise first at 1 of them.", "r²SCAN": 1.26, "HSE06": 1.34, "DD-PBE0": 1.39, "HISS": 1.59, "HSE06, relaxed": 1.34}], "agreement": {"margin": 0.09, "all methods": {"on_each_member's_sign": {"agree": 3, "disagree": 0}, "on_each_pair's_order": {"agree": 0, "disagree": 0, "too_close_to_tell": 3}}, "HSE06 against r²SCAN": {"on_each_member's_sign": {"agree": 3, "disagree": 0}, "on_each_pair's_order": {"agree": 0, "disagree": 0, "too_close_to_tell": 3}, "mean_difference": 0.0667, "mean_absolute_difference_as_percent_of_the_mean_size": 5.2, "mean_absolute_difference_in_changes_between_members_as_percent_of_their_mean_size": null}, "DD-PBE0 against r²SCAN": {"on_each_member's_sign": {"agree": 3, "disagree": 0}, "on_each_pair's_order": {"agree": 0, "disagree": 0, "too_close_to_tell": 3}, "mean_difference": 0.11, "mean_absolute_difference_as_percent_of_the_mean_size": 8.7, "mean_absolute_difference_in_changes_between_members_as_percent_of_their_mean_size": null}, "HISS against r²SCAN": {"on_each_member's_sign": {"agree": 3, "disagree": 0}, "on_each_pair's_order": {"agree": 0, "disagree": 0, "too_close_to_tell": 3}, "mean_difference": 0.297, "mean_absolute_difference_as_percent_of_the_mean_size": 23.4, "mean_absolute_difference_in_changes_between_members_as_percent_of_their_mean_size": null}, "HSE06, relaxed against r²SCAN": {"on_each_member's_sign": {"agree": 3, "disagree": 0}, "on_each_pair's_order": {"agree": 0, "disagree": 0, "too_close_to_tell": 3}, "mean_difference": 0.0667, "mean_absolute_difference_as_percent_of_the_mean_size": 5.2, "mean_absolute_difference_in_changes_between_members_as_percent_of_their_mean_size": null}}}, {"quantity": "the mean over sites of log10 of the rate per second of the lowest hop found at charge +1 (from H on metal to a hydroxyl), at 400 °C", "methods_and_checks": ["Plane-wave PAW DFT, in periodic amorphous cells of about 72 metal atoms that a learned potential quenched and r²SCAN relaxed. r²SCAN found the structures, and the hybrids are single points there. DD-PBE0 has 1/ε∞ of exact exchange, and HISS is a double range-separated hybrid. \"HSE06, relaxed\" is no single point, but has each structure converged again in HSE06. At each charge DFT relaxed starting structures about the site, and for a full shell that stayed there a learned potential proposed more. The lowest form at the site was taken, which needn't be the lowest in the cell. Where hops were searched, it then settled, step by step, into any lower minimum that it reaches with its electrons kept, either over less than 0.2 eV or, if that minimum is no hop away, by a way no higher than its lowest hop. Values are for the settled form unless they say otherwise. Only forms with the H on metal were searched, and a hydroxyl beside trapped electrons may lie lower. Further electrons count as the defect's if a metal within 4.2 Å of the H has a good share of them, so their trap may be a new bond beside it. Some starts at −1 moved metals or an O by 1 to 3 Å to make room for one, and how fast such a form arises is unknown. The learned potential followed up only the first round of those starts, and only where that gave a new or lower form. A hop moves an O or H by over 1.5 Å to another site, or changes what an H is bonded to. It keeps any trapped electrons at every minimum and saddle on its way, and in r²SCAN has a barrier back of at least 0.15 eV. Its barrier is r²SCAN's highest saddle over the start, with no zero-point energy or correction for images. Where it has several, those within 0.1 eV of that one were tested too, and some lower ones, as where its prefactor is large. Its rate adds the waiting time over any of them that lengthens the wait by a quarter or more in some method. An untested one may still be the slowest. A rate is along that one way, and counts no time in any minimum but the start. A hop's end may fall further. A single hop may be undone, so these aren't the activation energies of diffusion. A hop is a site's lowest of its sort in r²SCAN, even where the defect would sooner ionise. A site has no value where none of that sort was converged, and may have none where its search suggests a lower one, so those that have one needn't be typical. Nor has it one in a method in which the hop is shallow, with a filled level at its start or a counted saddle over the conduction edge or within 0.3 eV of it. Rates are from harmonic transition-state theory with quantum modes and no thermal expansion, times Skodje and Truhlar's tunnelling factor for a parabolic barrier. A prefactor is one saddle's rate divided by exp(−barrier/kT), so it includes the zero-point energy, which the barrier leaves out. Every method's rate has r²SCAN's prefactor, in which any other mode within 15 cm⁻¹ of zero counts as 15. Two sites of a cell that give the same values, as where they lead to one form, count once. The methods share their sites, so they can agree on a difference that is only the sites' scatter, and the margin is only about one standard error of a difference. Against the RPA at the same structures, 36 barriers of defects with H were on average 12% lower in r²SCAN, and 7 to 8% in HSE06 and DD-PBE0, while HISS's scattered by 12%. For 24 of bare vacancies, the root mean square difference was 5% in HSE06 and DD-PBE0, 10% in r²SCAN and 14% in HISS. Converged again in cells eight times as large, in r²SCAN at the lower cutoff, 61 barriers moved by 0.10 eV (root mean square; 12% of their mean), and most where the defect rearranges the film widely. Nine more had saddles whose filled level lay over r²SCAN's conduction edge or within 0.3 eV of it, and at least four of those ionised. Even with their electrons kept at the defect, the nine fell by 25% on average (17% in HSE06 at those structures), and two by over 75%. We found no measured barrier or rate that is known to be this defect's, so these values are unchecked. Models of films' anneals and transistors' drift that were built on like calculations have missed their tests against measurements."], "members": [{"member": "cooled at 3 K/ps", "note": "Over 24 of 24 sites, with a standard error of about 0.47. In r²SCAN the defect would probably ionise first at 2 of them.", "r²SCAN": 4.6, "HSE06": 4.1, "DD-PBE0": 3.8, "HISS": 2.4, "HSE06, relaxed": 4.1}, {"member": "cooled at 10 K/ps", "note": "Over 42 of 48 sites, with a standard error of about 0.29. In r²SCAN the defect would probably ionise first at 6 of them.", "r²SCAN": 4.4, "HSE06": 4.0, "DD-PBE0": 3.7, "HISS": 2.4, "HSE06, relaxed": 4.0}, {"member": "cooled at 270 K/ps", "note": "Over 20 of 24 sites, with a standard error of about 0.44. In r²SCAN the defect would probably ionise first at 1 of them.", "r²SCAN": 4.7, "HSE06": 4.1, "DD-PBE0": 3.7, "HISS": 2.3, "HSE06, relaxed": 4.1}], "agreement": {"margin": 0.66, "all methods": {"on_each_member's_sign": {"agree": 3, "disagree": 0}, "on_each_pair's_order": {"agree": 0, "disagree": 0, "too_close_to_tell": 3}}, "HSE06 against r²SCAN": {"on_each_member's_sign": {"agree": 3, "disagree": 0}, "on_each_pair's_order": {"agree": 0, "disagree": 0, "too_close_to_tell": 3}, "mean_difference": -0.5, "mean_absolute_difference_as_percent_of_the_mean_size": 10.9, "mean_absolute_difference_in_changes_between_members_as_percent_of_their_mean_size": null}, "DD-PBE0 against r²SCAN": {"on_each_member's_sign": {"agree": 3, "disagree": 0}, "on_each_pair's_order": {"agree": 0, "disagree": 0, "too_close_to_tell": 3}, "mean_difference": -0.833, "mean_absolute_difference_as_percent_of_the_mean_size": 18.2, "mean_absolute_difference_in_changes_between_members_as_percent_of_their_mean_size": null}, "HISS against r²SCAN": {"on_each_member's_sign": {"agree": 3, "disagree": 0}, "on_each_pair's_order": {"agree": 0, "disagree": 0, "too_close_to_tell": 3}, "mean_difference": -2.2, "mean_absolute_difference_as_percent_of_the_mean_size": 48.2, "mean_absolute_difference_in_changes_between_members_as_percent_of_their_mean_size": null}, "HSE06, relaxed against r²SCAN": {"on_each_member's_sign": {"agree": 3, "disagree": 0}, "on_each_pair's_order": {"agree": 0, "disagree": 0, "too_close_to_tell": 3}, "mean_difference": -0.5, "mean_absolute_difference_as_percent_of_the_mean_size": 10.9, "mean_absolute_difference_in_changes_between_members_as_percent_of_their_mean_size": null}}}]}